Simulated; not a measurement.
{"formula": "Ca2CoSi2O7", "space_group": "P-42_1m", "property": "surface energy and band edges", "of": {"face": "(1 1 0)", "termination": "half a plane of Co, with 2 O at 0.58 Å beneath it as cut"}, "method": {"name": "r²SCAN+U (U = 2.3 eV on Co) on a slab", "program": "dft", "known_error": "Magnets with a gap are untested, and on ten faces of other crystals ionisation energies were on average 0.8 eV too low in r²SCAN and 0.4 eV off in HSE06, and up to 1.7 and 1.1 too low. No slab in those tests had a U."}, "notes": ["Those differ slightly, which adds to the error of any difference between the runs, and can by itself fail a check.", "The slab was started in the crystal's magnetic order, and no other was tried at the face.", "The band edges are the crystal's own, and leave out the face's states in the gap.", "The moments are sizes, for each element's outermost atoms, however deep those lie. Each is within a sphere whose radius is about 0.4 of its atom's shortest bond, so a change in that bond at the face changes the value by that alone.", "The cut leaves half of one plane on each side, and a face that ends in a whole plane can have very different values.", "The cut breaks 10.8 Ca–O (2.39 to 2.43 Å) and 7.2 Co–O (1.95 Å) bonds per nm², for the two new faces together.", "The slab is bare and stoichiometric. A learned potential (PET-OMat) chose its cut and starting positions, from which r²SCAN+U relaxed it, with its middle held. A reconstruction may have been missed.", "The remaining notes are on the crystal's structure and ground state.", "In our tests on oxides, the gap in r²SCAN with a U missed measured ones by 0.5 eV on average, and was about as often too wide as too narrow.", "r²SCAN+U can choose the wrong magnetic order, or give one to a crystal that really has none."], "caution": "Some of these results are doubtful; see the notes after them.", "structure": {"cell": {"a": 7.832, "c": 5.004}, "sites": [["Ca", "4e", 0.1692, 0.6692, 0.4992], ["Co", "2a", 0, 0, 0], ["Si", "4e", 0.3592, 0.8592, 0.0699], ["O", "2c", 0, 0.5, 0.8149], ["O", "4e", 0.3571, 0.8571, 0.7507], ["O", "8f", 0.0817, 0.1863, 0.7755]], "relaxed_in": "r²SCAN+U (U = 2.3 eV on Co)", "starting_structure": "a calculated one from the Materials Project", "slab": {"atoms": 144, "thickness_A": 16.6, "surface_cell": {"a": 10.01, "b": 11.08, "gamma": 90.0}}}, "values": {"surface_energy_J_per_m2": 1.16, "ionisation_energy_eV": 5.3, "electron_affinity_eV": 1.63, "gap_at_face_eV": 2.89, "filled_surface_states_above_valence_top_eV": 0.17, "empty_surface_states_below_conduction_bottom_eV": 0.61, "tensile_surface_stress_averaged_over_directions_N_per_m": 1.0, "outer_atoms_move_out_from_slab_middle_A": {"Co": -0.55}, "moment_within_spheres_of_topmost_atoms_μB": {"Co": 2.54}, "their_moment_within_spheres_in_the_crystal_μB": {"Co": 2.5}}, "ground_state": {"method": "r²SCAN+U", "program": "dft", "energy_above_hull_meV_per_atom": 15, "magnetic_order": "antiferromagnetic"}, "notes_on_the_results": {"notes": ["Relaxing moves Co atoms by up to 1.8 Å, so the values are of a face that has rearranged, and may no longer end as it was cut.", "A calculation of the band edges in HSE06 failed.", "The surface stress isn't converged with thickness: a thinner slab gives 0.6 N/m.", "In the slab's middle, the orbitals that have a U started from the crystal's own filling. Near its faces they went on from a thinner slab's, which had started from that too. The free atoms were slightly shaken. Some or all of the outer Co ions ended in another filling than the crystal's. The outer ions' other fillings weren't searched, and one may lie lower.", "Another cut of this face gives 1.24 J/m², as the mean of its two sides."]}, "run_times": {"this_property": ["The learned potential PET-OMat, first guess at the structure, which DFT may not use (24 atoms): 10 s on 4 vCPUs (Intel Xeon).", "The learned potential PET-OMat, screening and relaxations of candidate slabs, 4 runs: from 4.5 min (at most 96 atoms, 1 face) to 11 min (at most 96 atoms, 8 faces) on 16 vCPUs, summing to 28 min.", "r²SCAN+U relaxation in a fixed cell, 10 runs (spin-polarised): from 31 s (24 atoms, 40 k-points, 6 steps) to 8.3 min (72 atoms, 6 k-points, cell with vacuum, 19 steps) on 16 vCPUs (AMD EPYC), summing to 31 min.", "r²SCAN+U single point, 3 runs (24 atoms, spin-polarised): from 51 s (40 k-points) to 58 s (48 k-points) on 4 vCPUs (AMD EPYC), summing to 2.7 min.", "r²SCAN+U single point, 12 runs (spin-polarised): from 32 s (48 atoms, 6 k-points, cell with vacuum) to 2.8 min (144 atoms, 4 k-points, cell with vacuum) on 16 vCPUs (AMD EPYC), summing to 16 min.", "r²SCAN+U single point with band energies, 3 runs (spin-polarised, cell with vacuum): from 2.8 min (72 atoms, 8 k-points, bands at 22 k-points) to 8.4 min (144 atoms, 4 k-points, bands at 14 k-points) on 16 vCPUs (AMD EPYC), summing to 16 min.", "r²SCAN+U single point with band energies, 2 runs (24 atoms, bands at 1 k-point, spin-polarised): 20 s (16 k-points) and 29 s (36 k-points) on 4 vCPUs (AMD EPYC).", "HSE06 single point (24 atoms, 16 k-points, spin-polarised): 34 s on 16 vCPUs (AMD EPYC).", "HSE06 single point, 2 runs (48 atoms, 6 k-points, spin-polarised, cell with vacuum): 79 min to 2.7 h each on 16 vCPUs (AMD EPYC).", "r²SCAN+U relaxation in a fixed cell, with its SCF unconverged (96 atoms, 4 k-points, spin-polarised, cell with vacuum): 17 min on 16 vCPUs (AMD EPYC).", "r²SCAN+U relaxation in a fixed cell (96 atoms, 4 k-points, spin-polarised, cell with vacuum, 6 steps): 57 min on 32 vCPUs (AMD EPYC).", "HSE06 single point, unfinished (96 atoms, 4 k-points, spin-polarised, cell with vacuum): 5.0 h on 32 vCPUs (AMD EPYC).", "Together these used 284 vCPU-hours.", "These runs were for 4 cuts of its faces together."]}}